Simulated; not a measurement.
{"what": "Modifying a surface, as before an etch: O replaced by S, on a rearranged form of bare monoclinic HfO₂(001)", "coverage": "6 exchanges in the cell, which is 5.7 per nm², or 3/2 for each (1×1) cell of the unreconstructed face", "series": "The coverage changes, through 1, 3, 6, 9 and 12 in the cell.", "method": "Plane-wave PAW DFT in our DFT code, with a smooth cutoff centred on 570 eV, a Γ-centred 2×2 mesh, a dipole correction, and Gaussian smearing of 0.02 eV, extrapolated to zero. Slabs and gases were relaxed in r²SCAN+rVV10. RPBE, rev-vdW-DF2 and HSE06 are single points on the r²SCAN+rVV10 structures and lattice, and of those only rev-vdW-DF2 has dispersion. The cell keeps the untreated lattice, so a modified layer can be strained. Energies have no zero-point, thermal or spin–orbit terms, and none is a barrier. Each slab's energy had a search for lower electronic states, spin-polarised ones included (a lighter one in HSE06). Each gas is the lowest of a few shapes, in each functional's own lowest spin, which needn't be the measured ground state.", "starting_surface": "Hf₃₂O₆₄, over 105.5 Å². The slab was cut from the bulk crystal, with 4 trilayers, of which the lowest is held. Its back is bare and relaxed. All that, and any count in its name, describes the surface as it was first made. A further search with nothing added, on learned potentials and then in DFT, found a rearranged form, which is the start here. Its energy against the first, in eV a cell, is -0.35 in r²SCAN+rVV10, -0.07 in RPBE and -0.15 in rev-vdW-DF2. Back bonds broken: 2 Hf–O. New ones: 2 Hf–O. A real surface needn't have this form.", "search": "Basin hopping with short anneals, on the learned potentials PET-MAD-XS and PET-MAD-S (1.6), which have no spin, tried 7,247 structures, with the added atoms on the surface, in its bonds and beneath it. From the lowest, 400 more were tried on another learned potential. The lowest from a search that began on the surface as it was first made was a start and a candidate too. The lowest structures on like materials were also tried here, first on a learned potential. The surface's own atoms could move, but none was added or lost beyond the exchange, which fixes only the net composition. A structure didn't count if a molecule had come off, if two like added atoms had bonded, if one lay among the held atoms, or if it stood over 6 Å above the starting top. DFT calculated 22 of them and relaxed 20, with PET-MAD-S choosing the optimiser's steps. The lowest in this cell needn't be the real surface's form, nor one that it can reach.", "known_errors": "This surface's values haven't been checked against measurements. On elemental metals, r²SCAN+rVV10 overbound 14 measured adatoms by a mean 12% of their bonds (0.41 eV), and RPBE erred by 5%. Against nine measured enthalpies of reactions among main-group gases, the bare electronic energies were off by a mean 2% (0.16 eV) in r²SCAN+rVV10, 8% in RPBE, 5% in rev-vdW-DF2 and 2% in HSE06. Against four of tungsten's fluorides, which also lack spin–orbit coupling, r²SCAN+rVV10 overbound by a mean 7% (0.9 eV). Removal energies haven't been checked against measurements, and aren't etch rates. They can jump by several eV between coverages, with how well the hole heals. Of about 1,600 whose remaining atoms another calculation also reached, a fifth were over 10% lower with the rest in its lowest known form. RPBE's removal energies can be far below the others'. In one test each on Si, TiN and HfO₂, relaxing the slabs in RPBE at its own volume raised them by 1, 5 and 19% (up to 0.65 eV), which closed under a fifth of that difference. A second search, twice as hard and from another seed, ended over 0.05 eV a cell above or below the first in 3 of 78 plain overlayers, and in 33 of 76 rebuilt layers. Those 33 differed by a median 3% of the mean reaction energy (0.04 eV), and four by over 10%. On the same structures and one k-point, VASP differed from our DFT code by a mean 0.7% in both 173 reaction energies (0.01 eV) and 100 removal energies (0.03 eV). Lower structures can still have been missed. A rebuilt layer's shift of levels depends on the structure that its search ended in, which all the methods share. In 76 such layers a second search moved it by a mean 22% (0.24 eV) in r²SCAN+rVV10, and by up to 2 eV, with a change of sign. It moved 78 plain overlayers' shifts by a mean 4%, and seven of those by 0.05 to 0.5 eV.", "lowest_structure_in_r²SCAN+rVV10": "Back bonds broken in the cell, besides those of the atoms that were exchanged: 2. Added atoms that lie beneath a neighbour: 0. New bonds among the surface's own atoms: 1 Hf–O. These changes count from the rearranged start. Of the back bonds of the surface as it was first made it breaks fewer (none), so some may only undo that rearrangement.", "reaction_energies_eV (negative is downhill)": [{"reaction": "O(surface) + H₂S(g) → S(surface) + H₂O(g)", "mean_from_the_starting_surface": {"r²SCAN+rVV10": -0.07, "RPBE": 0.11, "rev-vdW-DF2": -0.02, "HSE06": -0.04}, "methods_on_its_sign": "they disagree", "mean_from_3_to_6_in_the_cell": {"r²SCAN+rVV10": 0.13, "RPBE": 0.31, "rev-vdW-DF2": 0.17, "HSE06": 0.15}}, {"reaction": "O(surface) + 1/2 S₂(g) → S(surface) + 1/2 O₂(g)", "mean_from_the_starting_surface": {"r²SCAN+rVV10": 1.59, "RPBE": 1.7, "rev-vdW-DF2": 1.64, "HSE06": 1.63}, "methods_on_its_sign": "they agree"}], "the_modified_layer": {"about": "All in r²SCAN+rVV10, as means over each group. For the surface's own atoms, two numbers are the values before and after the modification. Bonds are judged by distance. A back bond joins two of the starting surface's atoms, other than H and terminal groups, and counts as broken once it's 25% longer or another atom has gone into it. ICOHP (more negative for a stronger covalent bond, and not a bond energy) and the bond order ICOBI come from our DFT code's own, still provisional projection, and compare only between bonds of the same elements. Bader's charges are left out where their basins are in doubt. Löwdin's depend on the projection, and show only trends.", "added_atoms": [{"atoms": "4 S, bonded to 2 Hf", "height_over_those_Å": 1.56, "Bader_charge_e": -1.12, "Löwdin_charge_e": -0.45, "S–Hf": {"length_Å": 2.459, "range_Å": [2.37, 2.53], "ICOHP_eV": -5.15, "ICOBI": 0.96}}, {"atoms": "2 S, bonded to 3 Hf", "height_over_those_Å": 1.31, "Bader_charge_e": -1.18, "Löwdin_charge_e": -0.45, "S–Hf": {"length_Å": 2.624, "range_Å": [2.47, 2.88], "ICOHP_eV": -3.84, "ICOBI": 0.67}}], "lowest_and_highest_added_atom_over_the_starting_top_Å": [0.15, 0.5], "mean_distance_to_the_nearest_like_added_atom_Å": {"S": 3.55}, "the_surface's_atoms": [{"atoms": "2 Hf, bonded to 1 S of the added atoms", "rise_Å": 0.13, "Bader_charge_e": [2.66, 2.57], "change_of_Löwdin_charge_e": -0.1, "back_bonds_an_atom": {"before": 6.0, "kept": 4.5, "broken": 0.5, "lost_in_the_exchange": 1.0}, "kept_back_bonds": {"to": "O", "length_Å": [2.133, 2.165], "ICOHP_eV": [-4.8, -4.69], "ICOBI": [0.593, 0.591]}}, {"atoms": "6 Hf, bonded to 2 S of the added atoms", "rise_Å": -0.07, "Bader_charge_e": [2.65, 2.52], "change_of_Löwdin_charge_e": -0.2, "back_bonds_an_atom": {"before": 5.3, "kept": 3.5, "broken": 0.2, "lost_in_the_exchange": 1.7, "new": {"O": 0.2}}, "kept_back_bonds": {"to": "O", "length_Å": [2.138, 2.137], "ICOHP_eV": [-4.5, -4.54], "ICOBI": [0.546, 0.562]}}], "broken_back_bonds_in_the_cell": 2}, "levels_eV": {"about": "The edges are the highest filled and lowest empty levels on the mesh, from the vacuum over the top face. The whole slab's are often states of its untreated back, so the upper half's take only levels with a third or more of their weight above about the starting slab's middle, and can jump by 1 eV or more as a level crosses that share. They are a thin slab's, which may be surface states, and aren't the bulk's ionisation energy or electron affinity.", "edges": {"r²SCAN+rVV10": {"before": {"whole_slab": [-7.71, -3.46], "upper_half": [-8.09, -3.24]}, "after": {"whole_slab": [-7.12, -4.38], "upper_half": [-7.12, -4.38]}}, "HSE06": {"before": {"whole_slab": [-8.45, -3.1], "upper_half": [-8.83, -2.92]}, "after": {"whole_slab": [-7.5, -4.03], "upper_half": [-7.5, -4.03]}}}, "rise_of_the_vacuum_level_over_the_held_atoms'_potential": {"r²SCAN+rVV10": 0.88, "RPBE": 0.88, "rev-vdW-DF2": 0.76, "HSE06": 0.88}}, "other_structures": {"others_that_r²SCAN+rVV10_relaxed_to_within_0.01_to_0.2_eV_a_cell": 2, "some_with_other_sites_or_bonds (which needn't be the next lowest)": [{"r²SCAN+rVV10_energy_above_this_one_eV_a_cell": 0.14, "added_atoms": "6 S bonded to 2 Hf. Broken bonds of the surface's own: 0."}]}, "structure": {"about": "Relaxed in r²SCAN+rVV10, in Cartesian Å, and without its 56 deepest atoms.", "cell": [[10.179, 0.0, 0.0], [0.0, 10.368, 0.0], [0.0, 0.0, 29.0]], "added": ["S 2.92 2.13 12.53", "S 8.01 7.32 12.52", "S 2.70 6.02 12.35", "S 7.79 0.83 12.34", "S 1.26 9.52 12.18", "S 6.35 4.33 12.18"], "others": ["O 5.10 9.42 11.72", "O 0.02 4.24 11.72", "Hf 3.69 0.25 11.09", "Hf 8.78 5.44 11.09", "Hf 6.49 8.34 10.91", "Hf 1.40 3.15 10.91", "Hf 4.35 5.15 10.88", "Hf 9.44 10.33 10.87", "Hf 1.76 7.65 10.65", "Hf 6.85 2.46 10.65", "O 5.25 6.83 10.33", "O 0.15 1.65 10.33", "O 5.14 1.49 10.30", "O 0.06 6.67 10.30", "O 3.14 3.89 9.78", "O 8.23 9.07 9.77", "O 8.24 3.79 9.74", "O 3.15 8.98 9.74", "O 2.79 1.17 9.37", "O 7.89 6.35 9.37", "O 2.89 6.42 9.31", "O 7.98 1.24 9.31", "O 0.66 8.89 9.12", "O 5.75 3.70 9.12", "O 5.86 8.91 8.95", "O 0.78 3.72 8.95", "Hf 4.26 2.34 8.51", "Hf 9.35 7.52 8.51", "Hf 4.38 7.61 8.45", "Hf 9.46 2.42 8.45", "Hf 2.04 10.07 8.13", "Hf 7.13 4.89 8.13", "Hf 2.08 4.97 8.05", "Hf 7.17 10.15 8.05"]}, "run_times": ["r²SCAN+rVV10 relaxation of the starting surface in our DFT code, with other functionals' single points, 2 runs (96 atoms): 621 to 896 s each on 16 vCPUs (AMD EPYC).", "r²SCAN+rVV10 relaxations of a gas in our DFT code, with other functionals' single points, 4 runs (2 to 3 atoms): 143 to 800 s each on 8 vCPUs (AMD EPYC).", "relaxations with the treatment undone, on the learned potential PET-MAD-S (1.6): 447 s on 16 vCPUs (AMD EPYC).", "HSE06 single points in our DFT code, from r²SCAN+rVV10's states, 2 runs (96 atoms): 2,019 to 2,691 s each on 32 vCPUs (AMD EPYC 9755, Intel Xeon).", "basin hopping on the learned potentials PET-MAD-XS and PET-MAD-S (1.6), 3 runs (96 atoms): 1,399 to 1,510 s each on 16 vCPUs (AMD EPYC, Intel Xeon).", "random changes to structures, with no calculation, 2 runs: 7 s each on 4 vCPUs (AMD EPYC).", "relaxations with a learned potential, and not DFT, 3 runs (96 atoms): 2 to 26 s each on one shared H100.", "r²SCAN+rVV10 relaxations of a coverage's candidates in our DFT code, with other functionals' single points (96 atoms): 5,356 s on 16 vCPUs (AMD EPYC)."]}